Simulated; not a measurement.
{"material": "amorphous Zr₀.₆La₀.₄O₁.₁N₀.₄₇ on GaN", "family": "amorphous insulators on GaN and silicon carbide", "design": {"channel": "GaN", "host": "Zr", "guest": "La", "share": 0.4, "nitrogen": 0.3}, "what": "one cell of amorphous Zr₀.₆La₀.₄O₁.₁N₀.₄₇", "formula": "La15Zr23N17O43", "method": "Quenched from the melt with the learned potential PET-MAD, which also gave the vibrations, and relaxed with its cell in r²SCAN (our DFT code). The gap with vibrations is from one snapshot, so its difference from the gap at rest is noisy. A gap is at Γ. It passes over one filled level for every 20 anions, and up to as many empty ones that are spread over fewer than ten atoms. The optical permittivity is from r²SCAN in VASP.", "check_against_measurements": {"summary": "Barriers for holes were compared with 18 photoemission values from three groups, mostly of simple oxides on GaN. A change of insulator within one group's values was 0.63 eV off, against 1.03 eV for predicting no change, but among the metal oxides alone it was hardly better than predicting no change. Barriers for electrons failed the same check (1.6 eV off, no better than no change), and oxynitrides, the interface's own dipole and the other properties are unchecked.", "properties": {"barrier for holes": {"bar": "missed, with an error in a change of 0.63 eV, where 0.5 was allowed and predicting no change gives 1.03", "least_change_taken_as_resolved": "0.65 eV"}}, "failed": {"barrier for electrons": "an error in a change of 1.63 eV, against a bar of 0.50 and 1.60 for predicting no change"}}, "known_limit": "Against 12 measured cases on GaN and SiC, ten of this method's conduction edges were within about 0.8 eV, as often high as low. MgO's was about 3 eV too low, and that of an oxide of Al and Ti 1.5 eV too high. So a change in the barrier for electrons between insulators was no better than predicting none.", "caveats": ["By our own rule, a cell is partly crystallised if its cations' strongest Bragg peak is over half a perfect crystal's. Glassy ones have 0.15 to 0.4 of it, and some lie between.", "The hybrid's gaps of these glasses can miss those of real films by about 2 eV either way. Silica's is 9.9 eV against a measured 8.9 (Afanas'ev and Stesmans, 2000), and MgO's barriers on GaN are 2.3 eV for holes and 0.1 for electrons, against a measured 1.2 and 2.8 (Supardan and colleagues, 2019)."], "quench_ps": 13.8, "partly_crystallised": false, "density_g_cm3": 5.612, "optical_permittivity_zz": 5.013, "gap_ev": {"r2scan": 3.042, "hse06": 3.845, "dielectric_dependent_pbe0": 4.199, "dielectric_dependent_pbe0_with_vibrations": 3.954}, "cations": {"La": {"anions_around": 6.733, "median_bond_angstrom": 2.499}, "Zr": {"anions_around": 5.609, "median_bond_angstrom": 2.122}}, "largest_force_left_ev_angstrom": 0.028, "structure_from_learned_potential": {"lattice_angstrom": [[11.463, 0.0, 0.0], [0.0, 11.463, 0.0], [0.0, 0.0, 11.463]], "sites_fractional": [["N", 0.6181, 0.7377, 0.2823], ["La", 0.0115, 0.4112, 0.0255], ["Zr", 0.8804, 0.4745, 0.7481], ["La", 0.1928, 0.902, 0.0768], ["N", 0.0307, 0.0071, 0.5044], ["O", 0.6427, 0.1962, 0.461], ["Zr", 0.2546, 0.851, 0.3943], ["La", 0.7979, 0.1993, 0.8816], ["La", 0.5546, 0.5456, 0.6782], ["Zr", 0.0355, 0.6751, 0.2287], ["O", 0.7448, 0.5979, 0.7374], ["N", 0.0107, 0.3566, 0.8014], ["La", 0.7384, 0.8927, 0.1658], ["Zr", 0.508, 0.3747, 0.9554], ["N", 0.1701, 0.5399, 0.9054], ["O", 0.9226, 0.0072, 0.0929], ["O", 0.5985, 0.9737, 0.3934], ["O", 0.6388, 0.4043, 0.5432], ["Zr", 0.034, 0.6095, 0.5364], ["O", 0.1831, 0.0545, 0.7112], ["Zr", 0.7386, 0.0551, 0.4952], ["La", 0.0299, 0.1899, 0.6632], ["O", 0.7048, 0.1461, 0.1947], ["O", 0.6945, 0.4197, 0.3039], ["N", 0.9101, 0.7459, 0.5089], ["Zr", 0.1391, 0.1071, 0.4043], ["O", 0.846, 0.8486, 0.7621], ["O", 0.88, 0.7637, 0.2636], ["N", 0.1046, 0.8453, 0.2902], ["Zr", 0.3002, 0.3364, 0.533], ["O", 0.19, 0.5013, 0.5739], ["O", 0.5201, 0.3553, 0.7716], ["Zr", 0.6024, 0.2624, 0.6405], ["O", 0.4103, 0.4887, 0.5294], ["N", 0.2003, 0.4144, 0.1312], ["O", 0.1169, 0.6785, 0.0784], ["La", 0.7191, 0.6435, 0.9489], ["O", 0.3316, 0.7446, 0.0373], ["O", 0.6558, 0.6665, 0.5243], ["N", 0.9055, 0.4732, 0.5084], ["Zr", 0.6822, 0.3217, 0.1472], ["Zr", 0.3102, 0.6453, 0.5576], ["O", 0.3918, 0.5922, 0.2009], ["O", 0.6223, 0.231, 0.9796], ["N", 0.1743, 0.7608, 0.5384], ["La", 0.0768, 0.8895, 0.6828], ["O", 0.3864, 0.67, 0.7073], ["O", 0.6087, 0.7736, 0.7963], ["La", 0.3372, 0.1403, 0.7868], ["O", 0.2922, 0.0185, 0.4341], ["O", 0.8647, 0.2676, 0.0738], ["Zr", 0.9625, 0.8814, 0.3951], ["N", 0.3428, 0.3145, 0.351], ["O", 0.1091, 0.5906, 0.3636], ["O", 0.6683, 0.4521, 0.0178], ["O", 0.9403, 0.5252, 0.2089], ["N", 0.4033, 0.7427, 0.4334], ["N", 0.8971, 0.5492, 0.9184], ["La", 0.5098, 0.0636, 0.0271], ["N", 0.5015, 0.3493, 0.155], ["N", 0.0215, 0.6062, 0.7179], ["N", 0.7235, 0.0002, 0.928], ["O", 0.3443, 0.877, 0.2347], ["O", 0.428, 0.5322, 0.9491], ["Zr", 0.1506, 0.4565, 0.7539], ["Zr", 0.3343, 0.2858, 0.1606], ["Zr", 0.572, 0.8024, 0.4402], ["Zr", 0.9052, 0.9298, 0.9251], ["N", 0.1386, 0.258, 0.4896], ["La", 0.7818, 0.607, 0.3491], ["Zr", 0.786, 0.7424, 0.6366], ["O", 0.3275, 0.9813, 0.9566], ["La", 0.488, 0.4733, 0.3337], ["O", 0.8875, 0.2876, 0.3152], ["La", 0.077, 0.3873, 0.3251], ["O", 0.8392, 0.005, 0.3405], ["La", 0.4171, 0.8071, 0.8658], ["O", 0.0715, 0.16, 0.2489], ["O", 0.8548, 0.1891, 0.5352], ["Zr", 0.8919, 0.144, 0.2049], ["N", 0.0683, 0.8463, 0.8945], ["O", 0.6982, 0.8913, 0.5775], ["O", 0.5536, 0.843, 0.0618], ["O", 0.3801, 0.1166, 0.1856], ["O", 0.9429, 0.0691, 0.8134], ["O", 0.2473, 0.3123, 0.7115], ["Zr", 0.7954, 0.3374, 0.4569], ["O", 0.7597, 0.3367, 0.7321], ["O", 0.496, 0.9959, 0.8051], ["O", 0.4317, 0.2167, 0.5844], ["Zr", 0.6626, 0.947, 0.7752], ["Zr", 0.2801, 0.5627, 0.0496], ["La", 0.4613, 0.1258, 0.3723], ["O", 0.6822, 0.1041, 0.6754], ["Zr", 0.0368, 0.6668, 0.9005], ["O", 0.8373, 0.7844, 0.0185], ["O", 0.3776, 0.2499, 0.972], ["Zr", 0.453, 0.7562, 0.1833]]}, "structure_after_r2scan": {"lattice_angstrom": [[11.622, -0.207, -0.037], [-0.207, 11.48, -0.114], [-0.037, -0.114, 11.334]], "sites_fractional": [["N", 0.6176, 0.7353, 0.2824], ["La", 0.0094, 0.4136, 0.0252], ["Zr", 0.8835, 0.4742, 0.7383], ["La", 0.1997, 0.9034, 0.0776], ["N", 0.0346, 0.0092, 0.5033], ["O", 0.6441, 0.1981, 0.4613], ["Zr", 0.2516, 0.8542, 0.4001], ["La", 0.7978, 0.1983, 0.8751], ["La", 0.5532, 0.5507, 0.6791], ["Zr", 0.0344, 0.6778, 0.2293], ["O", 0.7499, 0.5949, 0.7329], ["N", 0.0074, 0.3586, 0.7973], ["La", 0.7314, 0.8951, 0.1683], ["Zr", 0.5096, 0.3741, 0.9569], ["N", 0.175, 0.5416, 0.9023], ["O", 0.9185, 0.0115, 0.0949], ["O", 0.595, 0.9732, 0.3949], ["O", 0.6339, 0.4069, 0.5419], ["Zr", 0.0366, 0.6135, 0.5373], ["O", 0.1802, 0.0549, 0.7166], ["Zr", 0.7359, 0.0576, 0.4955], ["La", 0.0338, 0.1869, 0.6626], ["O", 0.7014, 0.1444, 0.192], ["O", 0.6972, 0.4184, 0.3053], ["N", 0.9152, 0.7472, 0.5093], ["Zr", 0.1405, 0.1071, 0.3983], ["O", 0.8462, 0.8465, 0.7632], ["O", 0.8795, 0.7637, 0.2609], ["N", 0.1027, 0.8527, 0.2928], ["Zr", 0.3028, 0.3349, 0.534], ["O", 0.1883, 0.4987, 0.5666], ["O", 0.5254, 0.3606, 0.7725], ["Zr", 0.602, 0.266, 0.6396], ["O", 0.4089, 0.4897, 0.5279], ["N", 0.2018, 0.408, 0.1294], ["O", 0.1183, 0.6712, 0.0813], ["La", 0.7247, 0.6392, 0.945], ["O", 0.3323, 0.7403, 0.0416], ["O", 0.6544, 0.6655, 0.5226], ["N", 0.903, 0.4765, 0.5214], ["Zr", 0.6831, 0.3193, 0.1468], ["Zr", 0.311, 0.6455, 0.554], ["O", 0.3945, 0.5887, 0.204], ["O", 0.6245, 0.2339, 0.975], ["N", 0.1804, 0.7612, 0.5476], ["La", 0.0734, 0.8879, 0.6874], ["O", 0.3868, 0.6684, 0.7061], ["O", 0.608, 0.7669, 0.7921], ["La", 0.339, 0.1361, 0.7837], ["O", 0.291, 0.0227, 0.4362], ["O", 0.8633, 0.2689, 0.0741], ["Zr", 0.9583, 0.8852, 0.393], ["N", 0.3419, 0.3092, 0.3502], ["O", 0.1101, 0.5962, 0.3624], ["O", 0.6679, 0.4547, 0.0236], ["O", 0.939, 0.5269, 0.2097], ["N", 0.403, 0.7475, 0.4312], ["N", 0.9017, 0.5531, 0.9166], ["La", 0.5132, 0.0652, 0.0252], ["N", 0.5037, 0.3415, 0.1579], ["N", 0.0286, 0.6068, 0.7181], ["N", 0.7233, 0.0027, 0.9242], ["O", 0.339, 0.8744, 0.24], ["O", 0.4296, 0.5271, 0.9521], ["Zr", 0.1507, 0.4555, 0.7504], ["Zr", 0.3337, 0.2807, 0.1611], ["Zr", 0.573, 0.801, 0.4421], ["Zr", 0.9034, 0.9315, 0.9283], ["N", 0.1399, 0.2566, 0.4873], ["La", 0.781, 0.6087, 0.3453], ["Zr", 0.7874, 0.7413, 0.6344], ["O", 0.3273, 0.9778, 0.9493], ["La", 0.4934, 0.4711, 0.3349], ["O", 0.8897, 0.2941, 0.319], ["La", 0.0822, 0.3879, 0.3273], ["O", 0.8364, 0.0078, 0.341], ["La", 0.4194, 0.8016, 0.8695], ["O", 0.0666, 0.1649, 0.2478], ["O", 0.8558, 0.1892, 0.5339], ["Zr", 0.8893, 0.1472, 0.2067], ["N", 0.0632, 0.8471, 0.9022], ["O", 0.7039, 0.8906, 0.576], ["O", 0.5442, 0.8544, 0.0717], ["O", 0.3698, 0.1113, 0.1818], ["O", 0.9429, 0.0685, 0.8153], ["O", 0.2451, 0.3107, 0.7116], ["Zr", 0.7957, 0.338, 0.4611], ["O", 0.7618, 0.3345, 0.7211], ["O", 0.4983, 0.9895, 0.8051], ["O", 0.4308, 0.2172, 0.5829], ["Zr", 0.6603, 0.9444, 0.7712], ["Zr", 0.2829, 0.5567, 0.0503], ["La", 0.4601, 0.1232, 0.3705], ["O", 0.6766, 0.1042, 0.6748], ["Zr", 0.0435, 0.6652, 0.8998], ["O", 0.8233, 0.7926, 0.0207], ["O", 0.3813, 0.2454, 0.968], ["Zr", 0.4486, 0.7563, 0.1913]]}, "run_times": ["r²SCAN and HSE06 on the channel's crystal in our DFT code (4 atoms): 11 s on 16 vCPUs (Intel Xeon).", "melt, quench and vibrations of the glass with PET-MAD, 6 runs (98 atoms): 1,452 to 1,570 s each on 4 vCPUs (AMD EPYC).", "r²SCAN relaxation of the glass in our DFT code, 6 runs (98 atoms): 128 to 1,403 s each on 16 vCPUs (AMD EPYC, Intel Xeon).", "levels of the glass in our DFT code, once with HSE06 and twice with dielectric-dependent PBE0, 6 runs (98 atoms): 231 to 624 s each on 16 vCPUs (AMD EPYC, Intel Xeon).", "melt and quench of the insulator on the channel with PET-MAD, 10 runs (278 atoms): 641 to 1,676 s each on 16 vCPUs (AMD EPYC, Intel Xeon).", "r²SCAN relaxation of the stack in our DFT code, 10 runs (368 atoms): 458 to 799 s each on 16 vCPUs (AMD EPYC, Intel Xeon)."]}